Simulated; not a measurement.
{"formula": "LaPdAs2", "space_group": "Cmcm", "property": "surface energy and work function", "of": {"face": "(0 1 0)", "termination": "As, with La at 1.29 Å beneath it as cut"}, "method": {"name": "r²SCAN on a slab", "program": "dft", "known_error": "In our r²SCAN tests, work functions were 0.2 eV too low on average and up to 0.7 (37 faces of 16 crystals), and five elements' mean surface energies within 21% of measurement; compounds' are untested."}, "notes": ["The surface stress is rough: in our test on one face of a metal, it went from 0.8 to 1.9 N/m with the mesh and the thickness.", "The cut breaks 18.9 La–As (3.20 Å) and 9.5 As–As (2.59 Å) bonds per nm², for the two new faces together.", "The slab is bare and stoichiometric. A learned potential (PET-OMat) chose its cut and starting positions, from which r²SCAN relaxed it. A reconstruction may have been missed, and no other thickness was tried."], "caution": "The crystal's structure or ground state is in some doubt; see the notes after the results.", "structure": {"cell": {"a": 4.44, "b": 16.433, "c": 4.76}, "sites": [["La", "4c", 0, 0.1092, 0.25], ["Pd", "4c", 0, 0.3173, 0.25], ["As", "4c", 0, 0.4692, 0.25], ["As", "4c", 0, 0.7459, 0.25]], "relaxed_in": "r²SCAN", "starting_structure": "a calculated one from the Alexandria database", "slab": {"atoms": 16, "thickness_A": 16.4, "surface_cell": {"a": 4.44, "b": 4.76, "gamma": 90.0}}}, "values": {"surface_energy_J_per_m2": 0.87, "work_function_eV": 4.76, "tensile_surface_stress_averaged_over_directions_N_per_m": 3.2, "outer_atoms_move_out_from_slab_middle_A": {"As": -0.15}}, "ground_state": {"method": "r²SCAN", "program": "dft", "energy_above_hull_meV_per_atom": 65, "magnetic_order": "none"}, "notes_on_the_results": {"notes": ["The remaining notes are on the crystal's structure and ground state.", "Learned potentials relaxed some other structures of this formula and put them higher, and DFT didn't calculate them, so one may still be lower."]}, "run_times": {"this_property": ["The learned potential PET-OMat, first guess at the structure, which DFT may not use (8 atoms): 9 s on 4 vCPUs (AMD EPYC).", "The learned potential PET-OMat, screening and relaxations of candidate slabs, 3 runs (at most 112 atoms): from 20 s (1 face) to 2.5 min (14 faces) on 16 vCPUs, summing to 3.9 min.", "r²SCAN relaxation in a fixed cell, 3 runs (cell with vacuum): from 29 s (16 atoms, 72 k-points, 5 steps) to 94 s (24 atoms, 40 k-points, 9 steps) on 16 vCPUs (Intel Xeon), summing to 3.0 min.", "r²SCAN single point, 6 runs: from 21 s (8 atoms, 1,274 k-points) to 72 s (24 atoms, 91 k-points, cell with vacuum) on 16 vCPUs (Intel Xeon), summing to 3.8 min.", "Together these used 2.9 vCPU-hours.", "These runs were for 3 cuts of its faces together."]}}